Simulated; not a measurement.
{"formula": "KMn(SeO4)2", "space_group": "P-1", "property": "lattice thermal conductivity", "of": {"temperature_K": 300}, "method": {"name": "the phonons' Boltzmann equation by relaxation times, with three-phonon and isotope scattering but none by spins, and wave-like tunnelling between branches, on forces from r²SCAN", "program": "The DFT code and phono3py 4.13, with our own scripts for the force constants", "known_error": "In our tests near 300 K, some in PBEsol, crystals that were too anharmonic for this method or had imaginary modes came out at 0.3 to 4 times the measured value."}, "notes": ["The crystal is taken as perfectly ordered, and any mixing of its elements on one kind of site, as in a solid solution, would usually lower the conductivity, and greatly if their masses differ widely.", "The forces are those of the antiferromagnetic state that was calculated, at 0 K. Heat that the spins carry is left out, and so is their scattering of phonons. That scattering would lower the lattice's part, above all where the spins are disordered. In our test at 300 K, MnF₂, MnO and MnTe, and NiO and Fe₂O₃ with a U, came out at 0.7 to 1.4 times their measured conductivities, but Cr₂O₃ at 3.4 times.", "An element's sites are numbered in the order in which the structure lists them.", "Wavevectors q are in the reciprocal axes of the conventional cell.", "The remaining notes are on the crystal's structure and ground state.", "r²SCAN can choose the wrong magnetic order, or give one to a crystal that really has none."], "caution": "Some of these results are doubtful; see the notes after them.", "values": {"conductivity_W_per_m_K": null}, "structure": {"cell": {"a": 4.838, "b": 5.012, "c": 7.95, "alpha": 83.02, "beta": 85.35, "gamma": 68.09}, "sites": [["K", "1a", 0, 0, 0], ["Mn", "1b", 0, 0, 0.5], ["Se", "2i", 0.3846, 0.3709, 0.2958], ["O", "2i", 0.2372, 0.2331, 0.4646], ["O", "2i", 0.2435, 0.7758, 0.6859], ["O", "2i", 0.2788, 0.7183, 0.311], ["O", "2i", 0.3149, 0.3054, 0.1135]], "relaxed_in": "r²SCAN", "starting_structure": "a calculated one from the Materials Project"}, "ground_state": {"method": "r²SCAN", "program": "dft", "energy_above_hull_meV_per_atom": 33, "magnetic_order": "antiferromagnetic"}, "notes_on_the_results": {"notes": ["The conductivity isn't settled, since the fitted force constants give imaginary phonons, among them one of 12i cm⁻¹ at q = (1/2, 1/2, 1/2) (in the Brillouin zone of P-1), with 63% of its kinetic energy on O (24% on O3 and 21% on O2) and 32% on K, so the crystal may be unstable at 0 K in this method, though the error from the fit or the k-points can be as large in a soft mode.", "With the imaginary modes simply left out, phono3py gives 1.6 W/(m K) at 300 K, as a mean over directions, with principal values from 0.77 to 2.4. That is by relaxation times and tunnelling, and without four-phonon scattering. It may be far off, and counts as no value. In our test in DFT, five real crystals with modes of up to 110i cm⁻¹ came out at 0.3 to 1.9 times their measured conductivities.", "In its harmonic spectrum, by frozen waves, a mode at Γ or on the zone's boundary is too soft, beside the calculation's noise, to be sure of its frequency or that it's real.", "The remaining notes are on the crystal's structure and ground state.", "Without a U, the gap in r²SCAN of a compound with moments on an open d shell can be several times too narrow."]}, "run_times": {"this_property": ["Drawing of randomly displaced supercells: 3 s on 4 vCPUs (Intel Xeon).", "r²SCAN single point, 74 runs (spin-polarised): from 18 s (96 atoms, 4 k-points) to 1.8 min (120 atoms, 12 k-points) on 16 vCPUs (AMD EPYC), summing to 49 min.", "PBEsol+U single point, 3 runs (24 atoms, spin-polarised): from 10 s (36 k-points) to 24 s (112 k-points) on 16 vCPUs (AMD EPYC), summing to 44 s.", "PBEsol+U single point, 2 runs (24 atoms, 18 k-points, spin-polarised, light settings): 15 to 21 s each on 4 vCPUs (AMD EPYC).", "PBEsol+U search for the lowest filling of the orbitals, 2 runs (24 atoms, 8 k-points, spin-polarised, light settings): 11 to 12 s each on 4 vCPUs (AMD EPYC).", "PBEsol+U relaxation (24 atoms, 36 k-points, spin-polarised, 9 steps): 24 s on 16 vCPUs (AMD EPYC).", "PBEsol+U single point with band energies, 2 runs (24 atoms, 112 k-points, spin-polarised): 25 s (bands at 46 k-points) and 36 s (bands at 125 k-points) on 16 vCPUs (AMD EPYC).", "PBEsol+U DFPT permittivity and Born charges with their ground state (24 atoms, 64 k-points, further k-points of its own for the field's response, spin-polarised): 72 s on 16 vCPUs (AMD EPYC).", "phono3py, harmonic phonons, after a fit of force constants to given forces (12 atoms, 693 q-points): 2.7 min on 16 vCPUs (AMD EPYC).", "phono3py, phonon Boltzmann transport by relaxation times with three-phonon scattering, after a fit of force constants to given forces (12 atoms, 693 q-points): 6.2 min on 16 vCPUs (AMD EPYC).", "Together these used 16 vCPU-hours."]}}